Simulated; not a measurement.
{"title": "PH₃ forming from PH₂ and a neighbouring PH, on bare GaP(110) (after 3 HF)", "sort": "an anion's removal by a neighbour's proton", "process": "chemical etching, by neutral molecules or atoms in a vacuum, with no ions, light or solvent", "equation": "*PH₂ + *PH → *P + PH₃(g)", "notation": "A star marks an atom that is bound to the rest of the solid, a dot a dangling bond, and (g) one molecule or atom in the gas.", "surface": "bare GaP(110). The surface had already been through *Ga + *P + HF(g) → *Ga–F + *P–H. Then came *Ga + *PH + HF(g) → *Ga–F + *PH–H. Then came *Ga + *P + HF(g) → *Ga–F + *P–H. Each earlier step gave the lowest such product that a search found, whatever its barrier. Their halogens were then tried in other places nearby, which gave no form over 0.1 eV lower.", "series": [{"series": "An anion takes a neighbour's proton and leaves (the earlier steps: 3 × HF)", "what_changes": "the surface and its site", "here": "bare GaP(110); PH₂"}], "method": {"slab": "The slab was cut from the bulk crystal, with 5 atomic layers and a bare, relaxed back. The lowest 2 are held. For this record DFT relaxed all but the 24 held atoms of the slab's 66 (Ga₃₀P₃₀H₃F₃), in a periodic cell of 11.53 by 10.87 Å at 90° (1.25 nm²) that is 22.5 Å high. The cell's sides and the held atoms' places were set beforehand, with our DFT code, another plane-wave PAW code.", "dft": "Plane-wave PAW DFT in VASP 6.6.1, with a cutoff of 500 eV, a 2×2 mesh of k-points shifted from Γ by 0.5 and 0.5 of a step, Gaussian smearing of 0.01 eV and a dipole correction. Each gas is one molecule in a box, at the same cutoff. The PAW datasets are VASP's F_GW_new, Ga_d, H_GW and P_h, whose projectors are applied in real space on slabs. Structures were converged on r²SCAN+rVV10's own forces, to 0.03 eV/Å unless a doubt says otherwise, by our optimiser, in which a learned potential only chooses the next point. Each energy is then a single point from a fresh start, with its total moment held at a whole number. Where a closed shell on a slab had orbitals that polarise easily, or a narrow gap, a start with opposed moments was tried too, and a triplet if that won, if the gap was narrow or, in r²SCAN+rVV10, if one atom had filled and empty levels close together. A molecule with a small gap was tried at other total moments. Other methods began from r²SCAN+rVV10's moments, and on a slab kept an open shell's total. The lowest state is given, and that search can miss a lower one. The values in HSE06-D3(BJ), rev-vdW-DF2 and RPBE are such single points on r²SCAN+rVV10's structures, and not those methods' own minima or saddles. RPBE has no dispersion term, so can put a state that dispersion binds, as it does a large adsorbed molecule, far too high. Short launches in RPBE start each run, seed its spins, and print the charges of r²SCAN+rVV10's orbitals, which they then hold still. Their energies and forces, of which VASP can warn, aren't used. HSE06's exact exchange is on VASP's coarser grid (PRECFOCK = Fast), which by an estimate puts about 1% of such cases off by 0.02 to 0.05 eV, or over 10% of a small value.", "search": "Paths were searched with the potential PET-MAD (PET-MAD-S 1.6, learned from r²SCAN without spin), with D3(BJ) added. From 1 choice of reacting atoms it relaxed 95 poses with the bonds half made, tried to climb from 1 of them to saddles, and drove the bonds from 10 other starts, and found 10 paths, repeats included. 2 of the lowest paths were then tried in DFT. The record gives the lowest, preferring those without side reactions. Each saddle has a negative curvature in DFT, and was followed down on both sides. A lower path, or another reaction altogether, may exist. Beside those counts, a second search from 21 new starts, with another learned potential, offered DFT one further path. The path that is given came from it. The lowest product was also sought by a second search, from new starts.", "zero_point_terms": "They are harmonic, from the vibrations of 16 atoms at and around the reacting bonds, with all the others held. DFT's are from central differences of 0.03 Å, which soften the turning of an X–H, so that a free H₂'s or HF's reads up to about 200i cm⁻¹. "}, "known_errors": ["This sort of step hasn't been checked against measurements. Where 17 saddles from the same search were set against experiments, mostly for small molecules on silicon and metals, r²SCAN+rVV10's energy from the gas was off by 0.38 eV on average (70% of their mean size), and too low in 16. These checks, and any counts of repeated searches, are from calculations in our DFT code, another code. The quickest 26 of 28 steps that were searched afresh in both codes had the same sort of outcome, though in one a search found only a part of the path. Their r²SCAN+rVV10 barriers and other energies differed by a mean 0.018 eV (under 2%), and by at most 0.05 eV but for two reaction energies (0.13 and 0.28 eV), whose searches probably found different products. The other 2 weren't compared.", "In a random 44 steps with a whole barrier, a harder search from another seed moved that by a mean 0.04 eV (3%), and lowered no highest saddle by over 0.05 eV, but in two it found only a barrier 0.3 or 0.5 eV (5 or 48%) higher. Of eight with a partial or stray path, it lowered one by 1.05 eV (75% of those barriers' mean). Of 11 with no barrier, it gave a saddle in one. ", "Energies are electronic ones, extrapolated to no smearing, with no zero-point, thermal or entropy terms and no spin–orbit coupling. They hold for this slab and coverage, and the slab's size wasn't varied for this case.", "A surface that earlier steps prepared may not be in its lowest form. "], "reacting_bonds": {"mechanism_searched": "A proton moves from PH to PH₂, which leaves as PH₃.", "site_and_mechanism": "directly", "bonds_to_form": ["P55–H66"], "bonds_to_break": ["P56–H66"], "bonds_free_to_break_or_stay": ["P55–Ga49", "P55–Ga51"]}, "outcome": "Two saddles were found on the path. The step's largest rise is from the surface before the step to the products apart. ", "values": [{"quantity": "barrier", "definition": "The energy of saddle 2 less that of the surface before the step. It's the path's largest rise from a minimum to a later saddle.", "eV": {"r²SCAN+rVV10": 0.81, "HSE06-D3(BJ)": 0.84, "rev-vdW-DF2": 0.72, "RPBE": 0.65}, "agreement": "The slab's 3 methods with dispersion span 0.12 eV, or 15% of r²SCAN+rVV10's value.", "zero_point_term_to_add_eV": {"r²SCAN+rVV10": -0.1}}, {"quantity": "reverse barrier", "definition": "The energy of saddle 2 less that of the path's end. It's the largest such rise on the way back from the path's end.", "eV": {"r²SCAN+rVV10": 0.36, "HSE06-D3(BJ)": 0.36, "rev-vdW-DF2": 0.31, "RPBE": 0.34}, "agreement": "The slab's 3 methods with dispersion span 0.05 eV, or 14% of r²SCAN+rVV10's value.", "zero_point_term_to_add_eV": {"r²SCAN+rVV10": -0.12}}, {"quantity": "largest rise", "definition": "Each method's own largest rise from one state to a later one, between the reactants and the products, among the states that it calculated. In r²SCAN+rVV10 it's from the surface before the step to the products apart. In r²SCAN+rVV10 its surface after the step lies 0.39 eV above the lowest product found, so a better way to the gas may need up to that much less.", "eV": {"r²SCAN+rVV10": 1.87, "HSE06-D3(BJ)": 1.99, "rev-vdW-DF2": 1.64, "RPBE": 1.0}, "agreement": "The slab's 3 methods with dispersion span 0.35 eV, or 19% of r²SCAN+rVV10's value.", "zero_point_term_to_add_eV": {"r²SCAN+rVV10": -0.08}}, {"quantity": "reaction energy", "definition": "The energy of the products apart less that of the surface before the step. It's negative where the step releases energy. The surface after was relaxed from this path's end, and may not be in its lowest form.", "eV": {"r²SCAN+rVV10": 1.87, "HSE06-D3(BJ)": 1.99, "rev-vdW-DF2": 1.64, "RPBE": 1.0}, "agreement": "The slab's 3 methods with dispersion agree on the sign, and span 0.35 eV, or 19% of r²SCAN+rVV10's value. RPBE, without dispersion, has the same sign as r²SCAN+rVV10.", "zero_point_term_to_add_eV": {"r²SCAN+rVV10": -0.08}}, {"quantity": "reaction energy to the lowest product found", "definition": "The same equation's energy, to the lowest product of a separate search over sites and conformers, which a learned potential proposed and DFT relaxed. No path to that product was calculated. This case's series take this value. Its route or site: directly. In it Ga49 is bonded to F65, P59 and P43; Ga51 is bonded to F61, F63, P57 and P45; P56 is bonded to Ga50, Ga52 and Ga39. The lowest product also has Ga49–F65 and Ga51–F61 formed, and Ga49–F61 and Ga52–F65 parted, which its energy includes.", "eV": {"r²SCAN+rVV10": 1.47, "HSE06-D3(BJ)": 1.57, "rev-vdW-DF2": 1.29, "RPBE": 0.62}, "agreement": "The slab's 3 methods with dispersion agree on the sign, and span 0.28 eV, or 19% of r²SCAN+rVV10's value. RPBE, without dispersion, has the same sign as r²SCAN+rVV10."}, {"quantity": "reaction energy before anything leaves", "definition": "The energy of the path's end less that of the surface before the step.", "eV": {"r²SCAN+rVV10": 0.45, "HSE06-D3(BJ)": 0.49, "rev-vdW-DF2": 0.41, "RPBE": 0.31}, "agreement": "The slab's 3 methods with dispersion agree on the sign, and span 0.08 eV, or 18% of r²SCAN+rVV10's value. RPBE, without dispersion, has the same sign as r²SCAN+rVV10.", "zero_point_term_to_add_eV": {"r²SCAN+rVV10": 0.02}}, {"quantity": "desorption energy of what leaves", "definition": "The energy of the products apart less that of the path's end. It includes the surface's relaxation afterwards, and no barrier to it was searched for. In r²SCAN+rVV10 its surface after the step lies 0.39 eV above the lowest product found, so a better way to the gas may need up to that much less.", "eV": {"r²SCAN+rVV10": 1.41, "HSE06-D3(BJ)": 1.5, "rev-vdW-DF2": 1.23, "RPBE": 0.69}, "agreement": "The slab's 3 methods with dispersion agree on the sign, and span 0.27 eV, or 19% of r²SCAN+rVV10's value. RPBE, without dispersion, has the same sign as r²SCAN+rVV10.", "zero_point_term_to_add_eV": {"r²SCAN+rVV10": -0.1}}], "rate_constants": {"about": "log₁₀ of rates in s⁻¹ over one saddle at one site, by harmonic transition-state theory. Each takes its method's energies, and r²SCAN+rVV10's quantum vibrations of the atoms that the zero-point terms cover, with those under 50 cm⁻¹ raised to that. The spread is that of the methods with dispersion. It isn't the whole error, since tunnelling, other paths, anharmonic motion and the other atoms' entropy are left out. None is given where a barrier is too low for the theory, or from a molecule that the method binds by under 3kT. They haven't been checked against measurements, and aren't rates of growth or etching.", "tables": [{"of": "From the surface before the step over saddle 2. The products lie above this saddle, so the whole step can be far slower.", "rates": [{"celsius": 25, "log10_per_second": {"r²SCAN+rVV10": 0.7, "HSE06-D3(BJ)": 0.3, "rev-vdW-DF2": 2.3, "RPBE": 3.6}, "spread_in_decades": 2.0}, {"celsius": 250, "log10_per_second": {"r²SCAN+rVV10": 6.1, "HSE06-D3(BJ)": 5.8, "rev-vdW-DF2": 6.9, "RPBE": 7.7}, "spread_in_decades": 1.1}, {"celsius": 600, "log10_per_second": {"r²SCAN+rVV10": 8.9, "HSE06-D3(BJ)": 8.8, "rev-vdW-DF2": 9.4, "RPBE": 9.9}, "spread_in_decades": 0.6}]}, {"of": "Backwards from the path's end over saddle 2.", "rates": [{"celsius": 25, "log10_per_second": {"r²SCAN+rVV10": 8.3, "HSE06-D3(BJ)": 8.3, "rev-vdW-DF2": 9.1, "RPBE": 8.7}, "spread_in_decades": 0.8}, {"celsius": 250, "log10_per_second": {"r²SCAN+rVV10": 10.1, "HSE06-D3(BJ)": 10.1, "rev-vdW-DF2": 10.6, "RPBE": 10.3}, "spread_in_decades": 0.5}, {"celsius": 600, "log10_per_second": {"r²SCAN+rVV10": 11.1, "HSE06-D3(BJ)": 11.1, "rev-vdW-DF2": 11.4, "RPBE": 11.3}, "spread_in_decades": 0.3}]}]}, "states": {"about": "All of these are r²SCAN+rVV10's, unless a key names another method. An atom's number is its place in the cell, and a bonded neighbour is any atom within about 1.3 times the sum of the covalent radii, which at a saddle can be a mere contact. Energies count from the surface before the step, with any arriving gas far away. An imaginary wavenumber is from DFT's curvature along a direction that the optimiser's model gave, so its size is roughly a lower limit. Stiff vibrations are the harmonic ones above 1300 cm⁻¹, of the atoms around the reacting bonds alone. A slab's gap and edges are those of the whole thin slab at its k-points, surface states and underside included, so they aren't the material's own. Those points omit Γ, so they can overstate even the slab's gap, and serve only to compare states. Where a molecule has no bound empty level, its LUMO is a state of its box. The dipole is the whole cell's, and is positive where its positive end is on top. Bader's charges are from VASP's smooth valence density, in basins that critic2 found, and in tests lay up to 0.23 e from those of our DFT code (about 6% of Si's, and 10% of H's). ", "in_order": [{"state": "the surface before the step", "is": "a minimum", "energy_eV": 0.0, "lengths_Å": {"P55–H66": 3.35, "P56–H66": 1.41, "P55–Ga49": 2.47, "P55–Ga51": 2.4}, "stiff_vibrations_per_cm": [2406, 2433, 2453], "bonded_neighbours_Å": {"Ga49": "F61 1.80, P59 2.35, P43 2.38, P55 2.47", "Ga51": "F63 2.04, P57 2.33, P45 2.35, P55 2.40", "P55": "H64 1.41, H62 1.41, Ga51 2.40, Ga49 2.47", "P56": "H66 1.41, Ga50 2.33, Ga39 2.38, Ga52 2.42", "H66": "P56 1.41"}, "bader_charges_e": {"Ga49": 1.18, "Ga51": 1.03, "P55": 0.67, "P56": -0.15, "H66": -0.41}, "gap_eV": {"r²SCAN+rVV10": 1.9, "HSE06-D3(BJ)": 2.35}, "band_edges_from_the_vacuum_eV": {"r²SCAN+rVV10": {"highest_filled": -5.99, "lowest_empty": -4.1}, "HSE06-D3(BJ)": {"highest_filled": -6.26, "lowest_empty": -3.92}}, "dipole_e_Å": -0.1}, {"state": "the path's start", "is": "a minimum", "energy_eV": 0.0, "lengths_Å": {"P55–H66": 3.34, "P56–H66": 1.41, "P55–Ga49": 2.47, "P55–Ga51": 2.4}}, {"state": "saddle 1", "is": "a saddle", "energy_eV": 0.51, "lengths_Å": {"P55–H66": 3.05, "P56–H66": 1.41, "P55–Ga49": 3.68, "P55–Ga51": 2.31}, "angles_deg": {"P56–H66–P55": 136, "Ga49–P55–H66": 72, "Ga51–P55–H66": 104}, "stiff_vibrations_per_cm": [2371, 2389, 2404], "bonded_neighbours_Å": {"Ga49": "F61 1.77, P59 2.27, P43 2.31", "Ga51": "F63 2.07, P55 2.31, P57 2.33, P45 2.39", "P55": "H64 1.42, H62 1.42, Ga51 2.31", "P56": "H66 1.41, Ga50 2.33, Ga39 2.37, Ga52 2.42", "H66": "P56 1.41"}, "bader_charges_e": {"Ga49": 1.17, "Ga51": 1.0, "P55": 0.64, "P56": -0.14, "H66": -0.39}, "gap_eV": {"r²SCAN+rVV10": 1.89, "HSE06-D3(BJ)": 2.34}, "dipole_e_Å": -0.31}, {"state": "intermediate 1", "is": "a minimum", "energy_eV": 0.43, "lengths_Å": {"P55–H66": 2.91, "P56–H66": 1.42, "P55–Ga49": 4.36, "P55–Ga51": 2.33}}, {"state": "saddle 2", "is": "a saddle", "energy_eV": 0.81, "lengths_Å": {"P55–H66": 1.79, "P56–H66": 1.69, "P55–Ga49": 4.19, "P55–Ga51": 2.36}, "angles_deg": {"P56–H66–P55": 158, "Ga49–P55–H66": 72, "Ga51–P55–H66": 112}, "imaginary_wavenumber_per_cm": 761, "stiff_vibrations_per_cm": [2407, 2453], "bonded_neighbours_Å": {"Ga49": "F61 1.78, P59 2.27, P43 2.30", "Ga51": "F63 2.03, P57 2.33, P45 2.36, P55 2.36", "P55": "H64 1.41, H62 1.42, H66 1.79, Ga51 2.36", "P56": "H66 1.69, Ga50 2.31, Ga39 2.35, Ga52 2.38", "H66": "P56 1.69, P55 1.79"}, "bader_charges_e": {"Ga49": 1.15, "Ga51": 1.05, "P55": 0.8, "P56": -0.69, "H66": 0.09}, "gap_eV": {"r²SCAN+rVV10": 1.86, "HSE06-D3(BJ)": 2.3}, "dipole_e_Å": -0.15}, {"state": "the path's end", "is": "a minimum", "energy_eV": 0.45, "lengths_Å": {"P55–H66": 1.4, "P56–H66": 2.82, "P55–Ga49": 4.28, "P55–Ga51": 2.43}, "stiff_vibrations_per_cm": [2442, 2468, 2508], "bonded_neighbours_Å": {"Ga49": "F61 1.79, P59 2.27, P43 2.29", "Ga51": "F63 1.98, P57 2.30, P45 2.32, P55 2.43", "P55": "H64 1.40, H66 1.40, H62 1.41, Ga51 2.43", "P56": "Ga50 2.28, Ga39 2.33, Ga52 2.36", "H66": "P55 1.40"}, "bader_charges_e": {"Ga49": 1.14, "Ga51": 1.08, "P55": 1.48, "P56": -0.79, "H66": -0.37}, "gap_eV": {"r²SCAN+rVV10": 1.87, "HSE06-D3(BJ)": 2.31}, "dipole_e_Å": 0.12}, {"state": "the surface after the step", "is": "a minimum", "bonded_neighbours_Å": {"Ga49": "F61 1.77, P59 2.28, P43 2.30", "Ga51": "F63 1.93, P57 2.25, P45 2.28", "P56": "Ga50 2.28, Ga39 2.32, Ga52 2.36"}, "bader_charges_e": {"Ga49": 1.17, "Ga51": 1.05, "P56": -0.72}, "gap_eV": {"r²SCAN+rVV10": 1.78, "HSE06-D3(BJ)": 2.23}, "band_edges_from_the_vacuum_eV": {"r²SCAN+rVV10": {"highest_filled": -6.39, "lowest_empty": -4.6}, "HSE06-D3(BJ)": {"highest_filled": -6.66, "lowest_empty": -4.42}}, "dipole_e_Å": -0.45}, {"state": "the leaving gas", "is": "a molecule of PH₃", "lengths_Å": {"P55–H66": 1.42}, "stiff_vibrations_per_cm": [2390, 2399, 2399], "bonded_neighbours_Å": {"P55": "H64 1.42, H66 1.42, H62 1.42", "H66": "P55 1.42"}, "bader_charges_e": {"P55": 1.35, "H66": -0.45}, "homo_lumo_gap_eV": {"r²SCAN+rVV10": 6.76, "HSE06-D3(BJ)": 6.93}}]}, "structures": {"about": "Positions in Å of the reacting groups and the atoms that hold them, with the vacuum along +z. The minima and saddles are r²SCAN+rVV10's. The slab is periodic in its plane, so two bonded atoms may be printed a cell apart.", "the path's start": "Ga39 5.74 -2.68 11.94; P43 3.82 -1.34 12.02; P45 7.68 -1.36 11.99; Ga49 3.55 -0.18 14.08; Ga50 3.66 -5.15 13.49; Ga51 7.67 0.25 13.70; Ga52 7.82 -5.40 13.88; P55 5.77 0.02 15.14; P56 5.75 -4.16 13.80; P57 9.56 1.54 14.15; P59 1.92 1.52 14.16; F61 3.06 -1.46 15.24; H62 5.82 -0.97 16.14; F63 6.29 1.62 13.11; H64 5.83 1.18 15.94; H66 5.58 -3.31 14.92", "saddle 1": "Ga39 5.80 -2.68 11.97; P43 3.84 -1.37 11.96; P45 7.69 -1.31 12.02; Ga49 3.20 -0.23 13.87; Ga50 3.68 -5.15 13.49; Ga51 7.69 0.22 13.85; Ga52 7.84 -5.39 13.91; P55 6.41 -0.44 15.65; P56 5.76 -4.15 13.83; P57 9.56 1.60 14.11; P59 1.84 1.56 14.14; F61 3.24 -1.36 15.23; H62 7.23 -1.56 15.96; F63 6.18 1.49 13.21; H64 7.07 0.42 16.57; H66 5.57 -3.29 14.93", "saddle 2": "Ga39 5.80 -2.74 12.00; P43 3.84 -1.39 11.92; P45 7.68 -1.34 11.95; Ga49 3.36 -0.05 13.73; Ga50 3.80 -5.05 13.55; Ga51 7.72 0.16 13.77; Ga52 7.77 -5.33 13.89; P55 6.95 -1.18 15.55; P56 5.80 -3.99 13.99; P57 9.53 1.57 14.13; P59 1.80 1.54 14.14; F61 4.34 -0.53 15.14; H62 8.21 -1.54 16.09; F63 6.16 1.37 13.27; H64 6.46 -0.38 16.60; H66 6.13 -2.66 14.98", "the path's end": "Ga39 5.77 -2.79 12.09; P43 3.84 -1.40 11.93; P45 7.66 -1.37 11.96; Ga49 3.41 -0.01 13.71; Ga50 3.87 -5.05 13.54; Ga51 7.78 0.25 13.62; Ga52 7.68 -5.31 13.89; P55 7.10 -0.62 15.78; P56 5.77 -3.94 14.12; P57 9.58 1.60 14.10; P59 1.81 1.54 14.14; F61 4.58 -0.28 15.04; H62 8.28 -0.94 16.48; F63 6.22 1.41 13.23; H64 6.49 0.29 16.64; H66 6.35 -1.80 15.88"}, "run_times": ["search for the lowest product with the learned potential PET-MAD and D3(BJ), 4 runs (62 to 66 atoms): 115 to 176 s each on 16 vCPUs (AMD EPYC).", "r²SCAN+rVV10 relaxation in VASP, with the learned potential PET-MAD choosing the steps (60 atoms): 1,284 s on 16 vCPUs (AMD EPYC).", "r²SCAN+rVV10 single point in VASP, after a rough start in RPBE, 20 runs (60 to 66 atoms): 394 to 1,771 s each on 32 vCPUs (AMD EPYC, Intel Xeon).", "r²SCAN+rVV10 relaxation of a molecule in VASP, with the learned potential PET-MAD choosing the steps, 3 runs (2 to 4 atoms): 72 to 216 s each on 8 vCPUs (AMD EPYC).", "r²SCAN+rVV10 single point of a molecule in VASP, after a rough start in RPBE, 3 runs (2 to 4 atoms): 79 to 115 s each on 8 vCPUs (AMD EPYC).", "r²SCAN+rVV10 relaxation in VASP, with the learned potential PET-MAD choosing the steps, 13 runs (62 to 66 atoms): 665 to 1,951 s each on 32 vCPUs (AMD EPYC).", "relaxations with the learned potential PET-MAD and D3(BJ), 3 runs (62 to 66 atoms): 83 to 286 s each on 8 vCPUs (AMD EPYC).", "search for the step's paths with the learned potential PET-MAD and D3(BJ) (66 atoms): 941 s on 16 vCPUs (AMD EPYC).", "starts for a second search with the learned potential PET-MAD and D3(BJ) (66 atoms): 155 s on 8 vCPUs (AMD EPYC).", "searches for saddles and their ends with a learned potential, and not DFT (66 atoms): 13 s on one shared H100.", "single points on a second search's paths with the learned potential PET-MAD and D3(BJ) (66 atoms): 28 s on 4 vCPUs (Intel Xeon).", "r²SCAN+rVV10 search for saddles and their ends in VASP, with the learned potential PET-MAD choosing the steps (66 atoms): 13,702 s on 32 vCPUs (AMD EPYC).", "first guesses at the step's saddles with the learned potential PET-MAD and D3(BJ) (66 atoms): 187 s on 16 vCPUs (AMD EPYC).", "relaxations with a learned potential, and not DFT (62 atoms): 2 s on one shared H100.", "checks of the proposed structures with the learned potential PET-MAD and D3(BJ) (66 atoms): 20 s on 8 vCPUs (AMD EPYC).", "rev-vdW-DF2 single point in VASP, after a rough start in RPBE, 6 runs (62 to 66 atoms): 335 to 463 s each on 16 vCPUs (AMD EPYC).", "RPBE single point in VASP, after a rough start in RPBE, 6 runs (62 to 66 atoms): 284 to 531 s each on 16 vCPUs (AMD EPYC).", "HSE06-D3(BJ) single point in VASP, after a rough start in RPBE, 6 runs (62 to 66 atoms): 1,399 to 2,656 s each on 32 vCPUs (AMD EPYC).", "rev-vdW-DF2 single point of a molecule in VASP, after a rough start in RPBE (4 atoms): 41 s on 8 vCPUs (AMD EPYC).", "RPBE single point of a molecule in VASP, after a rough start in RPBE (4 atoms): 21 s on 8 vCPUs (AMD EPYC).", "HSE06-D3(BJ) single point of a molecule in VASP, after a rough start in RPBE (4 atoms): 30 s on 8 vCPUs (AMD EPYC).", "r²SCAN+rVV10 force constants by finite differences in VASP, 5 runs (62 to 66 atoms): 9,055 to 18,101 s each on 32 vCPUs (AMD EPYC).", "r²SCAN+rVV10 force constants by finite differences in VASP (4 atoms): 669 s on 8 vCPUs (AMD EPYC)."]}